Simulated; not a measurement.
{"film": "MoSi2", "face": "tetragonal MoSi₂(112)", "precursor": "MoO2Br2", "co_reactants": ["Si3H8"], "about": "A calculated cycle of thermal atomic layer deposition (ALD), in growth on one face of the film itself, so it says nothing of nucleation on another material. Its values are calculated, and use a measurement only where they say so. The precursor and the process may never have been tried, and volatility wasn't calculated. * marks an adsorbed species, (g) a gas and (s) a solid. Formulas show which atoms are joined, and no multiple bonds.", "caveat": "In rev-vdW-DF2's tests of this slab with Cl, CO and an adatom, a finer k-mesh than the energies' moved an energy of adsorption by up to 0.02 eV (1.8%), a wider cell (where the site was the same) by 0.03 eV (2.3%), and more held layers by 0.09 eV (7.4%), where the percentages are of those energies' mean size. Its outer atoms shift off their symmetric places, in patterns that lie within 0.02 eV a cell of one another. The film is taken to be this form of the crystal, though it may grow in another, or be amorphous.", "series": ["Thermal ALD on tetragonal MoSi₂(112) with Si3H8, in which the metal's precursor changes", "Thermal ALD on tetragonal MoSi₂(112) from MoO2Br2, in which the co-reactant changes", "Thermal ALD from MoO2Br2 and Si3H8, in which the film or its face changes"], "conditions": "MoO2Br2 at 10 Pa for 2 s, then Si3H8 at 100 Pa for 10 s, each followed by 5 s in vacuum.", "method": {"slab": "The slab was cut from the crystal at rev-vdW-DF2's lattice (a = 3.215, c = 7.867 Å), and is 8.3 Å thick, with its lowest 57% of atoms held and Si outermost. In rev-vdW-DF2 it had the lowest surface energy of 19 endings of 9 low-index faces that aren't polar, each in its smallest cell, at chemical potentials midway between those of the film's equilibria with its two neighbouring solids.", "dft": "Plane-wave PAW DFT in our DFT code. Each adsorbed fragment and each step was calculated alone on a slab about 11 to 14 Å wide. Learned potentials proposed poses and paths, and rev-vdW-DF2 gave the structures and the adsorbates' harmonic vibrations. r²SCAN+rVV10, optB88-vdW and RPBE are single points on those. optB88-vdW is close kin to rev-vdW-DF2, so their agreement shows little. RPBE has no dispersion, and can leave a molecule unbound on those structures, which acts as a false barrier to its landing, so its kinetics means little for bulky precursors.", "network": "The steps were listed by rule: the loss of each ligand, the scissions of small fragments, chosen transfers of H and of ligands, and the ways to volatile products. A step outside that list may be faster. A metal complex or silane that any of our cycles doses is taken only in the pose in which it lands, even where a step makes it on the face. Some have a form that is lower by 0.2 to about 2 eV, so such a step can be far too slow.", "rates": "Harmonic transition-state theory, on the adsorbates' own modes less a saddle's lowest, with those under 50 cm⁻¹ raised to that, and ideal gases with their full entropy. There's no tunnelling, and equivalent paths count once. Diffusion and a molecule's landing in its adsorbed state are assumed to have no barrier. An atom joins or leaves a solid, with no barrier, as a bare adatom. On a flat face a lone one usually lies well above the solid, so the last ligand may leave more easily at a real step or island. A metal atom can also do so with one of the face's O, as at a kink, and in a further run with one halogen. Either can give etching, which may or may not be real. Where DFT's layers of a compound film's own elements, or of Al or Zn, gather into islands, atoms also pass straight between those and the solids, which can speed etching as well as growth, though a step's values are a lone adatom's. Other atoms first have to leave theirs.", "simulation": "Our own mean-field rate equations, with 15 sites a nm² and nothing fitted to measurements, ran from the clean face for up to 100 cycles. Residues can go on building up for thousands, so even a growth that isn't marked as still changing may later fall, or stop. By-products never return, one with a metal, Si or B but no C or H leaves no faster than its vapour pressure in that functional allows (where it isn't also a reactant, and the calculated solids and 100 Pa of O2 can make it up; RPBE's is often many powers of ten above the others', and can give false etching), and the face keeps its structure. In a cycle, residues stay on top and block the face, and a solid that their chemical potentials favour is only noted. The precursor was also run by itself, on the steps that all its cycles on this face share, and once more with its metal's carbides, nitrides, oxides and phosphides free to grow and one atomic layer of the film within reach. Any carbon of its own can also become graphite, with no barrier, in a third such run, and in no other. In those three its own O, and its N except on a nitride, are crowded as its other fragments are. No other solid has a surface of its own, so the model can miss the growth of an oxide that ends a real window. The cycles ended sooner only where they repeated exactly, or were very slow to integrate. Any others are marked as still changing if their deposit varied by over 5% plus 0.005 atoms a nm² in the last 30, unless they swing. A swing's mean can depend on the time steps. The metal and each calculated compound of the film's two elements can grow, with no barrier to nucleation or to mixing, though a bare metal atom reaches a compound only through its pure solid, and one atomic layer of the earlier film can react in each cycle, or in the whole of a reactant's run by itself. Many windows rest on that depth. Si or B that nothing takes up stays adsorbed, so its dose limits itself by assumption. Bare foreign adatoms that are under 1e-20 a site name no solid, unless the face also holds islands of them, or bare carbon chains.", "crowding": "A fragment's binding weakens as in DFT's layers of it, or of one with the same two or more atoms other than H, and steeply beyond the densest, which a small cell can make too sharp for a large ligand. Any other, and NH3, is raised by the layer's spreading pressure times its van der Waals footprint, and if it's volatile by at most its binding. Any attraction in DFT's layers is left out, unless single atoms gather into islands. A gas with a calculated vapour pressure counts as volatile above 1e-4 Pa, a sharp switch that can itself start or stop the growth. Only this cycle's own layers lend their curves, so another cycle on this face may crowd the same fragment differently. A molecule that may lie on top of the layer takes almost no room, so one that evaporates slowly can pile up past a layer. A metal complex's saddle is raised as its reactants are, and any other by the mean of its two sides. There are no hydrogen bonds between unlike species, so NH3 and H2O are hindered too much. In 5678 of our rev-vdW-DF2 calculations of a fragment or a saddle in a layer of another, made after this rule was chosen, the mean rise was 0.52 eV, and 0.80 eV by this rule, whose mean error was 0.50 eV (77% of the rises' mean size). 40% of those layers were of O, CO, Cl or F, and 75% on pure metals. A full layer can jam, since a step's products need their whole size in it, which can give a false lack of growth. Growth can be very sensitive to those sizes: making one residue 7% smaller cut one cycle's a hundredfold, and giving fragments that differ only in H their own sizes, in place of one, moved some onsets by over 200 K, in several functionals alike. The model also assumes that H crowds only H, that bare metal atoms crowd only each other, that a co-reactant's own O, N, halogen, Si, B, Al or Zn species crowd only each other (but for O beside a halide or oxide precursor), and that all the rest crowd each other. In DFT's layers those groups do crowd each other. The assumption stands in for a real layer's defects and for reactions on top of it, so the groups' amounts can add up to more than a real face holds. One further run has a single group."}, "checks_against_measurements": ["This model missed our pass mark against published processes (70% of each outcome right, and temperatures within 50 K, better than guessing their median and 75% in order). So did an earlier version, whose cases guided its changes. It ran at its own doses, on flat faces, and is fitted to no case, but wasn't built blind to any. Growth counted, self-limited or not, at any temperature that the paper tried, unless one foreign solid stayed favoured. The figures are rev-vdW-DF2's. Its new cases are too few for a pass. Of 6 processes that grew the metal, it grew it in 3, but all of those are just old cases with one more dose. In 6 that grew an oxide or a nitride, it grew no metal, but nothing else either. For 7 precursors, its temperatures of decomposition were a mean 219 K from the published ones (42% of the absolute temperature; +162 K with its sign), or 120 K (23%; +40 K) if their carbon can become graphite, against 85 K for guessing their median. Many of the published ones are only upper bounds, and one is disputed. On the old cases, which are no test of the changes, it grew the metal in 19 of the 24 that did (RPBE in 4, and rev-vdW-DF2 in 2 if every adsorbate crowds every other), and wrongly in 3 of the 11 that didn't. It was off by 78 K (16%; +58 K) in 18 lowest reported temperatures of growth, against 47 K for guessing, and by 267 K (50%; +255 K) in 8 of decomposition, or 126 K (24%; +37 K) with graphite, against 86 K. Temperatures outside 50 to 650 °C count as those ends, and without graphite 9 of the 15 precursors didn't decompose below 650 °C. Most of the processes that grew the metal burn the ligands of Ru, Rh or Ir, and none confirms the model's growth from a chloride, or of a silicide or an aluminide.", "Against the tabulated enthalpies of 26 whole reactions of 12 precursors (halides, carbonyls and RuO₄), for each molecule of precursor, the mean absolute error was 1.57 eV (47% of the mean size) in rev-vdW-DF2, 1.59 (47%) in r²SCAN+rVV10, 1.94 (57%) in optB88-vdW and 1.76 (52%) in RPBE. Every one was too far uphill in every method, so the methods' spread doesn't show this error. VASP repeated three of them in all but RPBE, and was a further 0.05 to 0.36 eV uphill (2% to 13% of the error). In rev-vdW-DF2, 93 differences between them of over 0.3 eV (5.1 on average) were 15% off, and 95% had the right sign. So rev-vdW-DF2 missed our pass mark (0.5 eV and 15%). For 3 that burn two precursors' ligands, the mean absolute error was 5.53 eV (8.9% of the mean size) in rev-vdW-DF2, 4.46 (7.1%) in r²SCAN+rVV10, 5.67 (9.1%) in optB88-vdW and 4.88 (7.8%) in RPBE. So rev-vdW-DF2 missed our pass mark (the same).", "Against 15 barriers of small molecules on Ru, Rh, Ir and NiAl, derived from measurements (three are those of functionals that match molecular beams, one of them RPBE), the mean absolute error was 0.41 eV (46% of the mean size) in rev-vdW-DF2, 0.50 (55%) in r²SCAN+rVV10, 0.35 (39%) in optB88-vdW and 0.16 (18%) in RPBE. On average rev-vdW-DF2 put the 7 from the gas 0.56 eV (77%) too low, the 5 splittings on the surface 0.29 eV (31%) too low and the 3 recombinations 0.28 eV (22%) too high. In rev-vdW-DF2, 29 differences between them of over 0.2 eV (0.87 on average) were 58% off, and 86% had the right sign. So rev-vdW-DF2 missed our pass mark (0.2 eV and 25%, with differences under 50% off and 85% right in sign). RPBE met it. Trends between faces are barely tested. No measured case had a halogen, a precursor or a large ligand, or was on Mo or a silicide.", "Against 9 binding energies of H, O and small molecules on Ru, Rh and Ir, derived from measurements, the mean absolute error was 0.33 eV (29% of the mean size) in rev-vdW-DF2, 0.49 (43%) in r²SCAN+rVV10, 0.33 (29%) in optB88-vdW and 0.29 (25%) in RPBE. In rev-vdW-DF2, all of them were too strong. RPBE's error is mostly that of NH₃ and two alkanes, which it binds too weakly or not at all. In rev-vdW-DF2, 7 differences between them of over 0.2 eV (0.61 on average) were 25% off, and 100% had the right sign. So rev-vdW-DF2 missed our pass mark (0.2 eV and 25%, with differences under 50% off and 85% right in sign). Trends between faces are barely tested. No measured case had a halogen, a precursor or a large ligand, or was on Mo or a compound."], "this_network": {"fragments": 51, "steps": {"with a saddle": 75, "with no saddle on their lowest proposed path": 2, "with an estimated top": 3}, "layers": 8}, "how_steps_are_given": "Each functional's list is the reaction energy and the barrier (electronic, in eV), and log10 of the rate constant per second at 200, 300 and 400 °C. All are for the bare face, and count from reactants that lie apart, so crowding changes them. A rate is the constant times each reactant's coverage, and a landing's is for one site at its dose's pressure. The bonds and the prefactor are rev-vdW-DF2's, and the prefactor goes with the electronic barrier at 300 °C. The lists of fastest steps rank only scissions, chosen transfers and desorption, and not additions or most other reverse steps, which may be faster.", "cycle": {"simulation": "rev-vdW-DF2's at 575 °C", "outcome": "self-limited growth, with solid SiO2 favoured", "its last cycle's balance for each Mo atom, to two figures, without traces but with side reactions, which an endless supply of gas can make huge": "1.2 MoO2Br2(g) + 1.7 Si3H8(g) → MoSi2(s) + 0.15 MoOBr2(g) + SiBr2(g) + 2.1 SiO(g) + 6.9 H2(g)", "route": "One closed route along that cycle's net flows, for one unit of MoSi2. Others run beside it, so its net reaction needn't be the balance.", "net": {"reaction": "MoO2Br2(g) + 5/3 Si3H8(g) → MoSi2(s) + SiBr2(g) + 2 SiO(g) + 20/3 H2(g)", "electronic energy, and free energy at 200, 300 and 400 °C with each gas at 1 bar, in eV": {"rev-vdW-DF2": [0.95, -3.14, -3.91, -4.68], "r²SCAN+rVV10": [1.88, -2.21, -2.98, -3.75], "optB88-vdW": [1.46, -2.63, -3.4, -4.17], "RPBE": [1.72, -2.36, -3.13, -3.91]}, "agreement": "The functionals agree on the sign at 300 °C, where they differ by up to 0.93 eV, or 28% of its mean size.", "by_other_methods": {"about": "Enthalpy at 298 K, partly from measurement. The gases and the solid's free atoms are in each method, in Gaussians, with rev-vdW-DF2's vibrations. The atoms condense by their elements' measured enthalpies of sublimation (CRC Handbook, 2000), and a compound forms from its elements in rev-vdW-DF2. It has no spin–orbit coupling, whose lowering of a heavy atom would put deposition further downhill. No rate or simulation uses it. Against the tabulated enthalpies of 12 reductions of gaseous halides and oxides by H₂, the mean absolute error was 0.46 eV (20% of the mean size) in ωB97M-V, 0.55 (23%) in ωB97M(2) and 0.35 (15%) in CCSD(T). So ωB97M-V missed our pass mark (0.5 eV and 15%). On the 26 reactions by which the slabs' methods were checked, the mean absolute error was 0.72 eV (21% of the mean size) in ωB97M-V, 0.85 (25%) in ωB97M(2) and 0.32 (9.4%) in CCSD(T). On the 3 that burn ligands, the mean absolute error was 1.68 eV (2.7% of the mean size) in ωB97M-V, 1.68 (2.7%) in ωB97M(2) and 0.32 (2.1%) in CCSD(T) (on the 1 that gave a value). No scored case had Rh or Ir.", "enthalpy_at_25_°C_eV": {"CCSD(T)": -0.42, "ωB97M-V": -0.91, "ωB97M(2)": 0.05}}}, "doses": [{"dose": "MoO2Br2", "sum": "MoO2Br2(g) + 3 Si* → MoSi2(s) + SiBr2(g) + 2 O*", "steps": [{"step": "MoO2Br2(g) → MoO2Br2*", "rev-vdW-DF2": [-3.04, 0.0, 3.7, 3.6, 3.6], "r²SCAN+rVV10": [-3.33, 0.0, 3.7, 3.6, 3.6], "optB88-vdW": [-3.1, 0.0, 3.7, 3.6, 3.6], "RPBE": [-1.43, 0.0, 3.7, 3.6, 3.6]}, {"step": "MoO2Br2* → MoO2Br* + Br*", "rev-vdW-DF2": [-1.07, 0.11, 11.5, 11.7, 11.8], "r²SCAN+rVV10": [-1.29, 0.0, 13.0, 13.1, 13.1], "optB88-vdW": [-1.01, 0.15, 11.1, 11.3, 11.5], "RPBE": [-1.37, 0.11, 11.5, 11.7, 11.8], "bonds_at_the_saddle": "Mo–Br 3.33 Å", "log10_prefactor": 12.6}, {"step": "MoO2Br* → MoO2* + Br*", "rev-vdW-DF2": [-0.18, 0.18, 10.4, 10.7, 11.0], "r²SCAN+rVV10": [-0.31, 0.23, 9.8, 10.3, 10.6], "optB88-vdW": [-0.18, 0.2, 10.2, 10.6, 10.9], "RPBE": [-0.35, 0.19, 10.3, 10.7, 10.9], "bonds_at_the_saddle": "Mo–Br 2.94 Å", "log10_prefactor": 12.3}, {"step": "MoO2* → MoO* + O*", "rev-vdW-DF2": [0.28, 1.18, 0.2, 2.4, 3.9], "r²SCAN+rVV10": [0.42, 1.35, -1.7, 0.8, 2.6], "optB88-vdW": [0.26, 1.17, 0.2, 2.4, 3.9], "RPBE": [0.41, 1.38, -2.0, 0.6, 2.4], "bonds_at_the_saddle": "Mo–O 2.21 Å", "log10_prefactor": 12.7}, {"step": "MoO* → Mo(s) + O*, as at a kink, with no saddle by assumption", "reaction_energy_eV": {"rev-vdW-DF2": -0.27, "r²SCAN+rVV10": -0.16, "optB88-vdW": -0.31, "RPBE": 0.09}}, {"step": "1/2 Mo(s) + Si* → 1/2 MoSi2(s)", "times": "2", "reaction_energy_eV": {"rev-vdW-DF2": -0.72, "r²SCAN+rVV10": -0.85, "optB88-vdW": -0.66, "RPBE": -0.72}}, {"step": "Br* + Si* → SiBr*", "rev-vdW-DF2": [0.58, 0.79, 3.5, 5.0, 6.0], "r²SCAN+rVV10": [0.55, 0.84, 3.0, 4.6, 5.7], "optB88-vdW": [0.6, 0.75, 4.0, 5.4, 6.4], "RPBE": [0.61, 0.86, 2.8, 4.4, 5.5], "bonds_at_the_saddle": "Si–Br 2.42 Å", "log10_prefactor": 11.9}, {"step": "SiBr* + Br* → SiBr2*", "rev-vdW-DF2": [0.3, 0.46, 7.1, 8.0, 8.6], "r²SCAN+rVV10": [0.35, 0.57, 5.9, 7.0, 7.7], "optB88-vdW": [0.22, 0.4, 7.7, 8.4, 9.0], "RPBE": [0.43, 0.6, 5.5, 6.7, 7.5], "bonds_at_the_saddle": "Br–Si 2.45 Å", "log10_prefactor": 12.0}, {"step": "SiBr2* → SiBr2(g)", "rev-vdW-DF2": [2.22, 2.22, -5.4, -1.5, 1.2], "r²SCAN+rVV10": [2.57, 2.57, -9.2, -4.7, -1.5], "optB88-vdW": [2.19, 2.19, -5.2, -1.3, 1.4], "RPBE": [1.41, 1.41, 3.1, 5.5, 7.2], "log10_prefactor": 18.0}]}, {"dose": "Si3H8", "sum": "5/3 Si3H8(g) + 2 O* → 2 SiO(g) + 20/3 H2(g) + 3 Si*", "steps": [{"step": "Si3H8(g) → Si3H8*", "times": "5/3", "rev-vdW-DF2": [-0.55, 0.0, 4.9, 4.9, 4.8], "r²SCAN+rVV10": [-0.53, 0.0, 4.9, 4.9, 4.8], "optB88-vdW": [-0.64, 0.0, 4.9, 4.9, 4.8], "RPBE": [0.28, 0.28, -2.0, -1.3, -0.7]}, {"step": "Si3H8* → SiH3SiH2SiH2* + H*", "times": "5/3", "rev-vdW-DF2": [-1.16, 0.3, 9.2, 9.6, 9.9], "r²SCAN+rVV10": [-1.33, 0.32, 9.0, 9.4, 9.8], "optB88-vdW": [-1.14, 0.39, 8.3, 8.8, 9.2], "RPBE": [-1.14, 0.46, 7.5, 8.2, 8.7], "bonds_at_the_saddle": "Si–H 1.66 Å", "log10_prefactor": 12.3}, {"step": "SiH3SiH2SiH2* → SiH3SiH2* + SiH2*", "times": "5/3", "rev-vdW-DF2": [-0.5, 0.61, 6.3, 7.4, 8.2], "r²SCAN+rVV10": [-0.6, 0.63, 6.1, 7.2, 8.0], "optB88-vdW": [-0.43, 0.67, 5.6, 6.8, 7.7], "RPBE": [-0.42, 0.72, 5.1, 6.5, 7.4], "bonds_at_the_saddle": "Si–Si 2.41 Å", "log10_prefactor": 12.8}, {"step": "SiH3SiH2* → SiH2* + SiH3*", "times": "5/3", "rev-vdW-DF2": [-0.49, 0.59, 6.3, 7.4, 8.2], "r²SCAN+rVV10": [-0.58, 0.6, 6.2, 7.3, 8.1], "optB88-vdW": [-0.42, 0.65, 5.6, 6.8, 7.7], "RPBE": [-0.38, 0.7, 5.2, 6.5, 7.4], "bonds_at_the_saddle": "Si–Si 2.40 Å", "log10_prefactor": 12.6}, {"step": "SiH3* → SiH2* + H*", "times": "5/3", "rev-vdW-DF2": [-0.35, 0.28, 8.9, 9.3, 9.6], "r²SCAN+rVV10": [-0.47, 0.24, 9.2, 9.6, 9.9], "optB88-vdW": [-0.28, 0.4, 7.5, 8.2, 8.7], "RPBE": [-0.2, 0.49, 6.6, 7.4, 8.0], "bonds_at_the_saddle": "Si–H 1.99 Å", "log10_prefactor": 11.7}, {"step": "SiH2* → SiH* + H*", "times": "5", "rev-vdW-DF2": [-0.22, 0.57, 6.9, 7.9, 8.6], "r²SCAN+rVV10": [-0.29, 0.65, 6.1, 7.3, 8.1], "optB88-vdW": [-0.13, 0.63, 6.4, 7.4, 8.2], "RPBE": [-0.25, 0.64, 6.2, 7.3, 8.1], "bonds_at_the_saddle": "Si–H 2.00 Å", "log10_prefactor": 13.0}, {"step": "SiH* → Si* + H*", "times": "5", "rev-vdW-DF2": [-0.4, 0.44, 8.8, 9.6, 10.1], "r²SCAN+rVV10": [-0.34, 0.53, 7.9, 8.8, 9.5], "optB88-vdW": [-0.42, 0.46, 8.6, 9.4, 10.0], "RPBE": [-0.44, 0.44, 8.8, 9.6, 10.1], "bonds_at_the_saddle": "Si–H 1.57 Å", "log10_prefactor": 13.4}, {"step": "Si* + O* → SiO*", "times": "2", "rev-vdW-DF2": [-0.06, 0.78, 4.6, 6.1, 7.1], "r²SCAN+rVV10": [-0.08, 0.9, 3.3, 4.9, 6.1], "optB88-vdW": [-0.05, 0.71, 5.3, 6.6, 7.6], "RPBE": [-0.17, 0.78, 4.5, 6.0, 7.0], "bonds_at_the_saddle": "O–Si 2.95 Å", "log10_prefactor": 12.9}, {"step": "SiO* → SiO(g)", "times": "2", "rev-vdW-DF2": [2.44, 2.44, -9.0, -4.6, -1.5], "r²SCAN+rVV10": [2.8, 2.8, -12.8, -7.7, -4.2], "optB88-vdW": [2.32, 2.32, -7.7, -3.5, -0.6], "RPBE": [1.97, 1.97, -4.0, -0.4, 2.0], "log10_prefactor": 16.9}, {"step": "2 H* → H2*", "times": "20/3", "rev-vdW-DF2": [0.98, 1.68, -3.9, -0.9, 1.2], "r²SCAN+rVV10": [1.19, 1.86, -5.8, -2.5, -0.1], "optB88-vdW": [1.0, 1.76, -4.7, -1.6, 0.6], "RPBE": [0.97, 1.75, -4.6, -1.5, 0.7], "bonds_at_the_saddle": "H–H 0.95 Å", "log10_prefactor": 13.8}, {"step": "H2* → H2(g)", "times": "20/3", "rev-vdW-DF2": [0.06, 0.06, 11.5, 11.4, 11.4], "r²SCAN+rVV10": [0.06, 0.06, 11.5, 11.5, 11.4], "optB88-vdW": [0.08, 0.08, 11.3, 11.3, 11.2], "RPBE": [-0.02, 0.0, 12.3, 12.1, 12.0], "log10_prefactor": 12.0}]}]}, "competing_reactions": {"fastest_steps_of_each_reactant_and_ligand": {"MoO2Br2*": [{"step": "MoO2Br2* → MoO2Br* + Br*", "values": "as above"}, {"step": "MoO2Br2* → MoOBr2* + O*", "rev-vdW-DF2": [-0.57, 0.28, 9.8, 10.3, 10.7], "r²SCAN+rVV10": [-0.82, 0.01, 12.6, 12.6, 12.6], "optB88-vdW": [-0.5, 0.36, 8.9, 9.6, 10.0], "RPBE": [-0.47, 0.4, 8.6, 9.3, 9.8], "bonds_at_the_saddle": "Mo–O 2.54 Å", "log10_prefactor": 12.8}, {"step": "MoO2Br2* + Si* → MoO2Br* + SiBr*", "rev-vdW-DF2": [-0.5, 0.98, 1.6, 3.4, 4.7], "r²SCAN+rVV10": [-0.74, 0.87, 2.8, 4.4, 5.5], "optB88-vdW": [-0.41, 0.9, 2.4, 4.1, 5.3], "RPBE": [-0.76, 1.0, 1.3, 3.2, 4.5], "bonds_at_the_saddle": "Mo–Br 2.97 Å, Br–Si 2.42 Å", "log10_prefactor": 12.0}, {"step": "MoO2Br2* → MoO2Br2(g)", "rev-vdW-DF2": [3.04, 3.04, -13.5, -8.0, -4.2], "r²SCAN+rVV10": [3.33, 3.33, -16.6, -10.6, -6.4], "optB88-vdW": [3.1, 3.1, -14.1, -8.5, -4.6], "RPBE": [1.43, 1.43, 3.7, 6.2, 7.9], "log10_prefactor": 18.8}], "Si3H8*": [{"step": "Si3H8* → Si3H8(g)", "rev-vdW-DF2": [0.55, 0.55, 11.2, 12.0, 12.6], "r²SCAN+rVV10": [0.53, 0.53, 11.4, 12.2, 12.7], "optB88-vdW": [0.64, 0.64, 10.1, 11.2, 11.8], "RPBE": [-0.28, 0.0, 13.0, 13.1, 13.1], "log10_prefactor": 16.8}, {"step": "Si3H8* → SiH3SiH2SiH2* + H*", "values": "as above"}, {"step": "Si3H8* → SiH3SiHSiH3* + H*", "rev-vdW-DF2": [-1.22, 0.38, 8.6, 9.2, 9.6], "r²SCAN+rVV10": [-1.37, 0.33, 9.1, 9.6, 10.0], "optB88-vdW": [-1.2, 0.46, 7.7, 8.5, 9.0], "RPBE": [-1.22, 0.43, 8.1, 8.8, 9.3], "bonds_at_the_saddle": "Si–H 1.67 Å", "log10_prefactor": 12.6}]}, "the_precursor_alone": {"about": "One dose and purge of the precursor on the clean face at 400 °C, in rev-vdW-DF2's simulation.", "gases_given_off_less_taken_up_per_nm2": {"MoO2Br2(g)": -8.3, "SiBr2(g)": 5.2, "MoOBr3(g)": 2.0, "MoBr4(g)": 0.045, "SiBr4(g)": 0.02, "MoOBr2(g)": 0.007}, "left_on_each_nm2": {"O*": 15, "SiO*": 0.11}, "one_of_its_routes": "1/15 MoSi2(s) + MoO2Br2(g) → 2/15 Mo3Si(s) + 2/3 MoOBr3(g) + 4/3 O*", "steps": [{"step": "MoO2Br2(g) → MoO2Br2*", "values": "as above"}, {"step": "MoO2Br2* → MoOBr2* + O*", "values": "as above"}, {"step": "MoOBr2* → MoBr2* + O*", "rev-vdW-DF2": [-0.62, 0.28, 9.8, 10.3, 10.7], "r²SCAN+rVV10": [-0.61, 0.36, 9.0, 9.7, 10.1], "optB88-vdW": [-0.62, 0.3, 9.7, 10.2, 10.6], "RPBE": [-0.74, 0.27, 10.0, 10.4, 10.8], "bonds_at_the_saddle": "Mo–O 2.25 Å", "log10_prefactor": 12.8}, {"step": "MoBr2* → MoBr* + Br*", "times": "1/3", "rev-vdW-DF2": [-0.04, 0.53, 7.0, 8.0, 8.7], "r²SCAN+rVV10": [0.02, 0.64, 5.8, 7.0, 7.8], "optB88-vdW": [-0.09, 0.51, 7.2, 8.2, 8.8], "RPBE": [-0.21, 0.52, 7.1, 8.0, 8.7], "bonds_at_the_saddle": "Mo–Br 3.16 Å", "log10_prefactor": 12.6}, {"step": "MoBr* → Mo* + Br*", "times": "1/3", "rev-vdW-DF2": [0.69, 0.91, 2.7, 4.4, 5.6], "r²SCAN+rVV10": [0.7, 1.0, 1.8, 3.6, 4.9], "optB88-vdW": [0.69, 0.92, 2.7, 4.4, 5.6], "RPBE": [0.68, 0.97, 2.1, 3.9, 5.2], "bonds_at_the_saddle": "Mo–Br 3.28 Å", "log10_prefactor": 12.4}, {"step": "MoBr2* + Br* → MoBr3*", "times": "2/3", "rev-vdW-DF2": [0.36, 0.44, 7.4, 8.2, 8.8], "r²SCAN+rVV10": [0.48, 0.56, 6.2, 7.2, 8.0], "optB88-vdW": [0.38, 0.45, 7.3, 8.2, 8.8], "RPBE": [0.57, 0.63, 5.4, 6.6, 7.4], "bonds_at_the_saddle": "Mo–Br 2.92 Å", "log10_prefactor": 12.1}, {"step": "MoBr3* + O* → MoOBr3*", "times": "2/3", "note": "In DFT further bonds parted beyond its top.", "rev-vdW-DF2": [0.79, 0.94, 2.5, 4.2, 5.4], "r²SCAN+rVV10": [0.75, 0.91, 2.8, 4.5, 5.7], "optB88-vdW": [0.77, 0.9, 2.8, 4.5, 5.7], "RPBE": [0.91, 0.99, 1.9, 3.7, 5.0], "bonds_at_the_saddle": "Mo–O 2.96 Å", "log10_prefactor": 12.5}, {"step": "MoOBr3* → MoOBr3(g)", "times": "2/3", "rev-vdW-DF2": [3.69, 3.69, -19.2, -12.6, -7.9], "r²SCAN+rVV10": [4.02, 4.02, -22.7, -15.5, -10.4], "optB88-vdW": [3.63, 3.63, -18.6, -12.0, -7.5], "RPBE": [1.96, 1.96, -0.8, 2.6, 5.0], "log10_prefactor": 19.9}, {"step": "Mo* → Mo(s)", "times": "1/3", "reaction_energy_eV": {"rev-vdW-DF2": -0.7, "r²SCAN+rVV10": -0.64, "optB88-vdW": -0.71, "RPBE": -0.48}}, {"step": "3/4 Mo5Si3(s) → 5/4 Mo3Si(s) + Si*", "times": "0.1067", "reaction_energy_eV": {"rev-vdW-DF2": 0.75, "r²SCAN+rVV10": 0.87, "optB88-vdW": 0.73, "RPBE": 0.77}}, {"step": "1/2 Mo(s) + Si* → 1/2 MoSi2(s)", "times": "2/3", "values": "as above"}, {"step": "5/7 MoSi2(s) → 1/7 Mo5Si3(s) + Si*", "times": "0.56", "reaction_energy_eV": {"rev-vdW-DF2": 0.59, "r²SCAN+rVV10": 0.69, "optB88-vdW": 0.53, "RPBE": 0.58}}]}, "by_thermodynamics": {"about": "Each reactant's most favourable overall reaction by itself or with the film, whatever its rate, among the calculated solids and this network's gases, by rev-vdW-DF2's free energy at 300 °C.", "MoO2Br2": {"reaction": "3/2 MoSi2(s) + MoO2Br2(g) → 1/2 Mo5Si3(s) + SiO2(s) + 1/2 SiBr4(g)", "electronic energy, and free energy at 200, 300 and 400 °C with each gas at 1 bar, in eV": {"rev-vdW-DF2": [-4.03, -3.36, -3.23, -3.11], "r²SCAN+rVV10": [-4.63, -3.96, -3.84, -3.71], "optB88-vdW": [-4.32, -3.65, -3.52, -3.4], "RPBE": [-2.99, -2.32, -2.19, -2.07]}, "agreement": "The functionals agree on the sign at 300 °C, where they differ by up to 1.65 eV, or 52% of its mean size."}, "Si3H8": {"reaction": "Si3H8(g) → 3 Si(s) + 4 H2(g)", "electronic energy, and free energy at 200, 300 and 400 °C with each gas at 1 bar, in eV": {"rev-vdW-DF2": [-0.87, -2.29, -2.55, -2.82], "r²SCAN+rVV10": [-0.72, -2.15, -2.41, -2.68], "optB88-vdW": [-0.78, -2.2, -2.47, -2.74], "RPBE": [-0.21, -1.63, -1.89, -2.16]}, "agreement": "The functionals agree on the sign at 300 °C, where they differ by up to 0.66 eV, or 28% of its mean size."}}, "decomposition_in_the_gas": {"method": "Single points in Gaussian bases in our DFT code, on PBE0-D3(BJ) structures, for the single steps that a search with the learned potential OrbMol-v2 found likeliest. Saddles have transition-state theory's rates, and bonds that break without one a ceiling, from rejoining at every collision. The rates are for 10 Pa of the vapour in 100 Pa of N2, and are forward ones alone, so less is lost where the products rejoin. Surfaces, chains and routes of several steps aren't counted, and can be far faster. Against 5 measured rates of silanes' and aluminium alkyls' eliminations at high pressure, the rates were off by a mean factor of 18.1 in ωB97M-V, 19.8 in PBE0-D3(BJ) and 86.0 in r²SCAN-D4. As free-energy barriers, in ωB97M-V, 8 differences between them of over 0.2 eV (0.68 on average) were 29% off, and 100% had the right sign. So ωB97M-V missed our pass mark (tenfold, with differences under 50% off and 85% right in sign). No transition metal's rate was checked, nor the slowing at low pressure. These rates aren't in the simulation.", "MoO2Br2": {"fastest_at_400_°C": "MoO2Br2 → MoO2Br + Br", "log10 of a ceiling on the calculated channels' forward rate per second at 200, 300 and 400 °C": {"ωB97M-V": [-20.3, -14.4, -10.3], "PBE0-D3(BJ)": [-22.4, -16.1, -11.7], "r²SCAN-D4": [-24.1, -17.5, -12.9], "ωB97M(2)": [-22.9, -16.5, -12.0], "CCSD(T)": [-22.0, -15.8, -11.5]}}, "Si3H8": {"fastest_at_400_°C": "Si3H8 → SiH3SiH + SiH4", "log10 of a ceiling on the calculated channels' forward rate per second at 200, 300 and 400 °C": {"ωB97M-V": [-6.4, -2.3, 0.6], "PBE0-D3(BJ)": [-8.8, -4.2, -1.2], "r²SCAN-D4": [-8.9, -4.2, -1.1], "ωB97M(2)": [-6.9, -2.7, 0.2], "CCSD(T)": [-7.0, -2.7, 0.2]}}}}, "simulated_growth": {"about": "Simulated every 25 °C. Growth is the metal's atoms a nm² in the last cycle, and counts from 0.15. It's unlimited, as in chemical vapour deposition, if it's over 30 or if a dose of the precursor by itself still deposits over a quarter as much after 200 to 1,900 s of it, on the shared steps, which lack any traps or routes that this cycle's add. That deposit may then still be changing, by tenfold or more. What one reactant deposits otherwise is named at about that share, and etching is a net loss of the metal. Such rates assume an endless supply of gas. Self-limited growth needn't be saturated, since the cycle may clear the residues that stop a reactant by itself. A window is where growth is self-limited, the metal's share of the deposit is within 9 at.% of the film's, the precursor doesn't go on depositing with its residues, and no foreign solid is named. One is named only if it's favoured at the end of every dose (in unlimited growth, of the precursor's), among the elements and the incomplete set of compounds, nearly all binary, that were calculated. The face also has to hold over one atom a nm² of each of its foreign elements, even if only in whole ligands, so a solid may be favoured within a window too. Of several, the one that gains most for each of its atoms is named, though another may be more stable. Wherever growth passed those tests as self-limited, up to five cycles were also run with the precursor's dose 100 times as long, and likewise with that of any co-reactant with Al or Zn. The precursor's part of a deposit is its metal, and that co-reactant's is all the rest. Unless that part was then under 4.5 atoms a nm², or under 7.5 times the usual growth, whole runs followed with the dose 10 and 100 times as long, and one that swings gives its mean. A rise from one length to the next is steep if each usual dose's length adds over 0.15 atoms a nm², and over a quarter of the usual growth. Growth doesn't count as self-limited where that part passes 45 atoms a nm² (80 for the precursor on a metal, with a co-reactant of Si or B, or with one of Al or Zn where the precursor alone deposits under 0.15) with or after a steep rise, even if it then levels off. Where the hundredfold dose gave under 45, but over 13.5 and over 22.5 times the usual growth, a dose 1,000 times as long was run too, which counts only if its own rise is steep. All those runs start from the clean face, which a longer dose can poison sooner, so a rise can be missed. The amounts are given up to 400 °C, and not for the further runs. All four functionals put every checked deposition from a halide, a carbonyl or RuO4 too far uphill, by about half of its enthalpy's mean size, so a lack of growth, or etching, may be false even where they agree.", "doubt": "SiO leaves as fast as its vapour pressure in the model allows at 550 to 650 °C in rev-vdW-DF2; 550 to 650 °C in optB88-vdW; 450 °C in RPBE. That rate is an upper bound, and the pressure can be several powers of ten off, so any etching, onset or end of growth there is unsure. Near or below the simulated amounts of O*, DFT's layers rebuild the face or react, so their saturation is unsure, and a real face may go on reacting.", "rev-vdW-DF2": {"outcomes": {"50 to 550 °C": "no growth of MoSi2, with solid SiO2 favoured", "575 to 625 °C": "self-limited growth, with solid SiO2 favoured", "650 °C": "self-limited growth, with solid SiO2 favoured; a dose converts or removes nearly all of the main solid within reach, so the amounts may depend on that assumed depth"}, "°C": [100, 150, 200, 250, 300, 350, 400], "Mo in a cycle": [0, 0, 0, 0, 0, 0, 0], "Si in a cycle": [0, 0, 0, 0, 0, 0, 0], "Mo from the precursor alone": [0, 0, 0, 0, 0, 0, 0], "at_400_°C_where_the_cycles_give_no_growth": {"left_on_each_nm2": {"O*": 15, "SiO*": 5.6, "Si*": 0.23}, "most_limiting_step": "The face is still slowly filling with O, of which the doses remove less than they bring."}}, "r²SCAN+rVV10": {"outcomes": {"50 to 650 °C": "no growth of MoSi2, with solid SiO2 favoured"}, "°C": [100, 150, 200, 250, 300, 350, 400], "Mo in a cycle": [0, 0, 0, 0.0059, 0, 0, 0], "Si in a cycle": [0, 0, 0, 0.012, 0, 0, 0], "Mo from the precursor alone": [0, 0, 0, 0, 0, 0, 0], "earlier_cycles_that_did_grow_where_the_last_doesn't,_if_ten_or_more": {"75 °C": 12}, "at_400_°C_where_the_cycles_give_no_growth": {"left_on_each_nm2": {"O*": 15, "SiO*": 5.7, "Si*": 0.14}}}, "optB88-vdW": {"outcomes": {"50 to 575 °C": "no growth of MoSi2, with solid SiO2 favoured", "600 to 625 °C": "self-limited growth, with solid SiO2 favoured", "650 °C": "self-limited growth, with solid SiO2 favoured; a dose converts or removes nearly all of the main solid within reach, so the amounts may depend on that assumed depth"}, "°C": [100, 150, 200, 250, 300, 350, 400], "Mo in a cycle": [0, 0, 0.014, 0, 0, 0, 0], "Si in a cycle": [0.0051, 0, 0.027, 0, 0, 0, 0], "Mo from the precursor alone": [0, 0, 0, 0, 0, 0, 0], "still_changing_in_the_last_cycle": "50, 100 to 125 and 200 °C", "at_400_°C_where_the_cycles_give_no_growth": {"left_on_each_nm2": {"O*": 15, "SiO*": 5.6, "Si*": 0.41}, "most_limiting_step": "None was confirmed. Making MoO2Br2* → MoO2Br* + Br* ten times faster both ways raises the growth a few cycles later from 1.3e-08 to 1.3e-07, the most of 33 tried that pile up no residue, but that gain fades. Over the last 20 of 200 more cycles the mean growth is 1.2e-08 with that haste, and 1.4e-09 without. No other step was followed so long."}}, "RPBE": {"outcomes": {"50 to 550 °C": "no growth of MoSi2, with solid SiO2 favoured", "575 °C": "etching, with solid SiO2 favoured", "600 to 650 °C": "etching"}, "°C": [100, 150, 200, 250, 300, 350, 400], "Mo in a cycle": [0.011, 0, 0, 0, 0, 0, 0], "Si in a cycle": [-0.0068, 0, 0, 0, 0, 0, -0.0086], "Mo from the precursor alone": [0.009, 0, 0.0051, 0, 0, 0, -0.0065], "earlier_cycles_that_did_grow_where_the_last_doesn't,_if_ten_or_more": {"150 °C": 15}, "at_400_°C_where_the_cycles_give_no_growth": {"left_on_each_nm2": {"O*": 13, "H*": 0.054}, "most_limiting_step": "None was found within a few cycles, but making Si3H8* → SiH3SiHSiH3* + H* ten times faster both ways helps later. Over the last 20 of 200 more cycles the mean growth is 0.021 with that haste, and -0.0043 without. No other step was followed so long."}}, "rev-vdW-DF2, if every adsorbate crowds every other": {"50 to 600 °C": "no growth of MoSi2, with solid SiO2 favoured", "625 to 650 °C": "self-limited growth, with solid SiO2 favoured"}, "rev-vdW-DF2, if a metal atom can join or leave the film with one halogen, as at a kink": {"50 to 550 °C": "no growth of MoSi2, with solid SiO2 favoured", "575 to 625 °C": "self-limited growth, with solid SiO2 favoured", "650 °C": "self-limited growth, with solid SiO2 favoured; a dose converts or removes nearly all of the main solid within reach, so the amounts may depend on that assumed depth"}}, "one_simulated_cycle": {"about": "Cycle 16 of rev-vdW-DF2's simulation at 575 °C, on each nm². Only the largest amounts are given.", "doses": [{"dose": "MoO2Br2", "gases_given_off_less_taken_up": {"MoO2Br2(g)": -0.26, "SiBr2(g)": 0.22, "SiO(g)": 0.15, "MoOBr2(g)": 0.033, "MoO2Br(g)": 0.006}, "left_after_its_purge": {"O*": 15, "SiO*": 5.3}, "change_in_solids": {"MoSi2(s)": 0.14}}, {"dose": "Si3H8", "gases_given_off_less_taken_up": {"H2(g)": 1.5, "Si3H8(g)": -0.38, "SiO(g)": 0.32}, "left_after_its_purge": {"O*": 14, "SiO*": 5.4, "Si*": 0.62}, "change_in_solids": {"MoSi2(s)": 0.084}}]}, "simulated_window_up_to_400_°C": {"rev-vdW-DF2": "none", "r²SCAN+rVV10": "none", "optB88-vdW": "none", "RPBE": "none", "agreement": "No functional has one.", "rev-vdW-DF2, if every adsorbate crowds every other": "none", "rev-vdW-DF2, if a metal atom can join or leave the film with one halogen, as at a kink": "none"}}